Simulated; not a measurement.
{"title": "HBr turning OH into H₂O, on Ru(0001), with a quarter layer of O in hcp hollows (2×2) (after 1 HBr)", "sort": "an anion's removal by an acid", "process": "chemical etching, by neutral molecules or atoms in a vacuum, with no ions, light or solvent", "equation": "*Ru + *OH + HBr(g) → *Ru–Br + H₂O(g)", "notation": "A star marks an atom that is bound to the rest of the solid, a dot a dangling bond, and (g) one molecule or atom in the gas. A cation is written with every halogen that touches it, shared ones included, and without its other anions, so that isn't its valence.", "surface": "Ru(0001), with a quarter layer of O in hcp hollows (2×2). The surface had already been through *Ru + *O + HBr(g) → *Ru–Br + *O–H. Each earlier step gave the lowest such product that a search found, whatever its barrier.", "molecules": ["HBr, hydrogen bromide"], "series": [{"series": "A molecule parts over two of the surface's atoms (the etchant: HBr; the proton's relay: none; the earlier steps: 1 × HBr on one anion; the atoms to which its halves are drawn: a cation and OH)", "what_changes": "the surface and its site", "here": "Ru(0001), with a quarter layer of O in hcp hollows (2×2); Ru and OH"}, {"series": "A molecule parts over two of the surface's atoms (the etchant: HX; the proton's relay: none; the surface: Ru(0001), with a quarter layer of O in hcp hollows (2×2); the earlier steps: 1 × HX on one O; the atoms to which its halves are drawn: Ru and OH)", "what_changes": "the halogen X", "here": "Br"}], "method": {"slab": "The slab was cut from the bulk crystal, with 4 atomic layers. The lowest 2 are held at the bulk's places. For this record DFT relaxed all but the 32 held atoms of the slab's 70 (Ru₆₄HO₄Br), in a periodic cell of 10.79 by 10.79 Å at 120° (1.01 nm²) that is 22.5 Å high.", "dft": "Plane-wave PAW DFT, with a cutoff of 540 eV (around which the plane waves fade out), a 3×3 mesh of k-points shifted from Γ by 0.5 and 0.5 of a step, Gaussian smearing of 0.2 eV and a dipole correction. Each gas is one molecule in a box, at the same cutoff. Structures were converged on r²SCAN+rVV10's own forces, to 0.03 eV/Å unless a doubt says otherwise, by our optimiser, in which a learned potential only chooses the next point. Each energy is then a single point with a search for lower electronic states, magnetic ones included. The values in rev-vdW-DF2 and RPBE are such single points on r²SCAN+rVV10's structures, and not those methods' own minima or saddles. RPBE has no dispersion term, so can put a state that dispersion binds, as it does a large adsorbed molecule, far too high.", "search": "Paths were searched with the potential PET-MAD (PET-MAD-S 1.6, learned from r²SCAN without spin), with D3(BJ) added. From 6 choices of reacting atoms it relaxed 290 poses with the bonds half made, tried to climb from 11 of them to saddles, and drove the bonds from 30 other starts, and found 4 paths, repeats included. The choices were of these sorts: over two bonded atoms; over two atoms that aren't bonded. 4 of the lowest paths were then tried in DFT. The record gives one that runs downhill from the gas if there is one, and otherwise the lowest, preferring those without side reactions. Each saddle has a negative curvature in DFT, and was followed down on both sides. A lower path, or another reaction altogether, may exist. Any barrier between the gas and the path's start wasn't searched for in DFT. Beside those counts, a second search from 27 new starts, with another learned potential, offered DFT two further paths. The lowest product was also sought by a second search, from new starts.", "zero_point_terms": "They are harmonic, from the vibrations of 8 atoms at and around the reacting bonds, with all the others held.", "warnings": "The optimiser's points go through the program's interface for dynamics, which can warn of a trajectory's energy whenever the search jumps to an unrelated structure. A real change of electronic state at a given structure shows against its single point, and is then listed as a doubt."}, "known_errors": ["This sort of step hasn't been checked against measurements. Where 17 saddles from the same search were set against experiments, mostly for small molecules on silicon and metals, r²SCAN+rVV10's energy from the gas was off by 0.38 eV on average (70% of their mean size), and too low in 16. In a related check of 14 measured bonds of H, O, Cl and I atoms to metals, r²SCAN+rVV10 overbound by a mean 12% (28% in the four with a halogen), where RPBE erred by 5%.", "In a random 44 steps with a whole barrier, a harder search from another seed moved that by a mean 0.04 eV (3%), and lowered no highest saddle by over 0.05 eV, but in two it found only a barrier 0.3 or 0.5 eV (5 or 48%) higher. Of eight with a partial or stray path, it lowered one by 1.05 eV (75% of those barriers' mean). Of 11 with no barrier, it gave a saddle in one. ", "Energies are electronic ones, extrapolated to no smearing, with no zero-point, thermal or entropy terms and no spin–orbit coupling. They hold for this slab and coverage, and the slab's size wasn't varied for this case.", "A surface that earlier steps prepared may not be in its lowest form. "], "doubts": ["Some of these results are doubtful; see the notes after them."], "reacting_bonds": {"mechanism_searched": "The molecule's Br goes to Ru. Its H goes to OH, which leaves as H₂O.", "site_and_mechanism": "over two bonded atoms", "bonds_to_form": ["Ru61–Br71", "O65–H72"], "bonds_to_break": ["Br71–H72"], "bonds_free_to_break_or_stay": ["O65–Ru49", "O65–Ru50", "O65–Ru61"]}, "outcome": "One saddle was found on the path. The step's largest rise is from the path's end to the products apart. Once what leaves is taken away, Br71 moves by 1.3 Å and bonds to Ru49. No path with both motions was calculated, and one may rise higher.", "values": [{"quantity": "barrier, for a later part of the step", "definition": "The energy of the saddle less that of the path's start.", "eV": {"r²SCAN+rVV10": 0.01, "rev-vdW-DF2": 0.01, "RPBE": 0.02}, "agreement": "The slab's 2 methods with dispersion span 0.00 eV.", "zero_point_term_to_add_eV": {"r²SCAN+rVV10": 0.0}}, {"quantity": "saddle's energy from the gas, for a later part of the step", "definition": "The energy of the saddle less that of the reactants apart. It's negative where the saddle lies below the gas's level.", "eV": {"r²SCAN+rVV10": -1.51, "rev-vdW-DF2": -1.3, "RPBE": -0.77}, "agreement": "The slab's 2 methods with dispersion agree on the sign, and span 0.21 eV, or 14% of r²SCAN+rVV10's value. RPBE, without dispersion, has the same sign as r²SCAN+rVV10.", "zero_point_term_to_add_eV": {"r²SCAN+rVV10": 0.18}}, {"quantity": "reverse barrier, for a part of the step", "definition": "The energy of the saddle less that of the path's end.", "eV": {"r²SCAN+rVV10": 0.26, "rev-vdW-DF2": 0.23, "RPBE": 0.14}, "agreement": "The slab's 2 methods with dispersion span 0.03 eV, or 12% of r²SCAN+rVV10's value.", "zero_point_term_to_add_eV": {"r²SCAN+rVV10": 0.0}}, {"quantity": "largest rise", "definition": "Each method's own largest rise from one state to a later one, between the reactants and the products, among the states that it calculated. In r²SCAN+rVV10 it's from the path's end to the products apart. In r²SCAN+rVV10 its surface after the step lies 0.34 eV above the lowest product found, so a better way to the gas may need up to that much less.", "eV": {"r²SCAN+rVV10": 0.45, "rev-vdW-DF2": 0.29, "RPBE": 0.4}, "agreement": "The slab's 2 methods with dispersion span 0.16 eV, or 36% of r²SCAN+rVV10's value.", "zero_point_term_to_add_eV": {"r²SCAN+rVV10": -0.09}}, {"quantity": "adsorption energy", "definition": "The energy of the adsorbed complex less that of the reactants apart. It's negative where the gas binds, before it reacts. Only places near the reacting sites were searched.", "eV": {"rev-vdW-DF2": -0.19, "RPBE": 0.4}, "zero_point_term_to_add_eV": {"r²SCAN+rVV10": 0.04}}, {"quantity": "reaction energy", "definition": "The energy of the products apart less that of the reactants apart. It's negative where the step releases energy. The surface after was relaxed from this path's end, and may not be in its lowest form.", "eV": {"r²SCAN+rVV10": -1.32, "rev-vdW-DF2": -1.24, "RPBE": -1.13}, "agreement": "The slab's 2 methods with dispersion agree on the sign, and span 0.08 eV, or 6% of r²SCAN+rVV10's value. RPBE, without dispersion, has the same sign as r²SCAN+rVV10.", "zero_point_term_to_add_eV": {"r²SCAN+rVV10": 0.1}}, {"quantity": "reaction energy to the lowest product found", "definition": "The same equation's energy, to the lowest product of a separate search over sites and conformers, which a learned potential proposed and DFT relaxed. No path to that product was calculated. This case's series take this value. Its route or site: over two atoms that aren't bonded. In it Br71 is bonded to Ru61, Ru62 and Ru57.", "eV": {"r²SCAN+rVV10": -1.66, "rev-vdW-DF2": -1.57, "RPBE": -1.48}, "agreement": "The slab's 2 methods with dispersion agree on the sign, and span 0.09 eV, or 5% of r²SCAN+rVV10's value. RPBE, without dispersion, has the same sign as r²SCAN+rVV10."}, {"quantity": "reaction energy before anything leaves", "definition": "The energy of the path's end less that of the reactants apart.", "eV": {"r²SCAN+rVV10": -1.77, "rev-vdW-DF2": -1.53, "RPBE": -0.92}, "agreement": "The slab's 2 methods with dispersion agree on the sign, and span 0.24 eV, or 14% of r²SCAN+rVV10's value. RPBE, without dispersion, has the same sign as r²SCAN+rVV10.", "zero_point_term_to_add_eV": {"r²SCAN+rVV10": 0.19}}, {"quantity": "desorption energy of what leaves", "definition": "The energy of the products apart less that of the path's end. It includes the surface's relaxation afterwards, and no barrier to it was searched for. In r²SCAN+rVV10 its surface after the step lies 0.34 eV above the lowest product found, so a better way to the gas may need up to that much less.", "eV": {"r²SCAN+rVV10": 0.45, "rev-vdW-DF2": 0.29, "RPBE": -0.22}, "agreement": "The slab's 2 methods with dispersion agree on the sign, and span 0.16 eV, or 36% of r²SCAN+rVV10's value. RPBE, without dispersion, has the opposite sign to r²SCAN+rVV10.", "zero_point_term_to_add_eV": {"r²SCAN+rVV10": -0.09}}], "notes": ["Where two minima follow each other on the path, the saddle between them wasn't located. They can differ in conformation or in bonding.", "No rate is given, since the barrier or the vibrations that were calculated don't support one."], "states": {"about": "All of these are r²SCAN+rVV10's, unless a key names another method. An atom's number is its place in the cell, and a bonded neighbour is any atom within about 1.3 times the sum of the covalent radii, which at a saddle can be a mere contact. Energies count from the surface before the step, with any arriving gas far away. An imaginary wavenumber is from DFT's curvature along a direction that the optimiser's model gave, so its size is a lower limit. Stiff vibrations are the harmonic ones above 1300 cm⁻¹, of the atoms around the reacting bonds alone. Where a molecule has no bound empty level, its LUMO is a state of its box. A d band's centre is taken from 10 eV below the Fermi level to 5 eV above. The dipole is the whole cell's, and is positive where its positive end is on top.", "in_order": [{"state": "the surface before the step", "is": "a minimum", "lengths_Å": {"O65–Ru49": 2.2, "O65–Ru50": 3.52, "O65–Ru61": 2.17}, "stiff_vibrations_per_cm": [3776], "bonded_neighbours_Å": {"Ru49": "O65 2.20, 9 Ru at 2.54 to 2.79", "Ru50": "9 Ru at 2.57 to 2.79, Br69 2.57", "Ru61": "O65 2.17, 9 Ru at 2.58 to 2.77", "O65": "H70 0.96, Ru61 2.17, Ru64 2.17, Ru49 2.20"}, "bader_charges_e": {"Ru49": 0.19, "Ru50": 0.07, "Ru61": 0.16, "O65": -1.16}, "work_function_eV": 4.86, "d_band_centres_from_the_fermi_level_eV": {"Ru49": -1.88, "Ru50": -1.86, "Ru61": -1.84}, "dipole_e_Å": 0.14}, {"state": "the arriving gas", "is": "a molecule of HBr", "lengths_Å": {"Br71–H72": 1.42}, "stiff_vibrations_per_cm": [2637], "bonded_neighbours_Å": {"Br71": "H72 1.42", "H72": "Br71 1.42"}, "bader_charges_e": {"Br71": -0.13, "H72": 0.13}, "homo_lumo_gap_eV": {"r²SCAN+rVV10": 6.8}}, {"state": "the adsorbed complex", "is": "a minimum off the path, the lowest that was found with the gas whole, which may lie at another site", "lengths_Å": {"Br71–H72": 1.48, "Br71–Ru54": 2.62, "H72–Br69": 2.2}, "stiff_vibrations_per_cm": [1947, 3691], "bonded_neighbours_Å": {"Ru54": "9 Ru at 2.57 to 2.75, Br71 2.62", "Br69": "Ru52 2.61, Ru53 2.62", "Br71": "H72 1.48, Ru54 2.62", "H72": "Br71 1.48"}, "bader_charges_e": {"Ru54": 0.05, "Br69": -0.38, "Br71": -0.15, "H72": 0.22, "sum over the atoms from the gas": 0.07}, "work_function_eV": 4.75, "dipole_e_Å": 0.21, "other_bonds_since_the_reactants": "Ru52–Br69, Ru53–Br69 and Ru54–Br71 formed, and Ru50–Br69, Ru54–Br69 and Ru64–O65 parted"}, {"state": "the path's start", "is": "a minimum", "energy_eV": -1.51, "lengths_Å": {"Ru61–Br71": 3.91, "O65–H72": 0.98, "Br71–H72": 2.24, "O65–Ru49": 2.16, "O65–Ru50": 3.32, "O65–Ru61": 3.31}, "stiff_vibrations_per_cm": [1508, 3395, 3472], "bonded_neighbours_Å": {"Ru49": "O65 2.16, 9 Ru at 2.59 to 2.76", "Ru50": "9 Ru at 2.53 to 2.76", "Ru61": "9 Ru at 2.53 to 2.76", "O65": "H70 0.98, H72 0.98, Ru49 2.16", "Br71": "Ru64 2.49", "H72": "O65 0.98"}, "bader_charges_e": {"Ru49": 0.19, "Ru50": 0.01, "Ru61": 0.0, "O65": -1.2, "Br71": -0.44, "H72": 0.61, "sum over the atoms from the gas": 0.18}, "work_function_eV": 5.28, "dipole_e_Å": -0.09, "other_bonds_since_the_reactants": "Ru64–Br71 formed, and Ru50–Br69 and Ru64–O65 parted"}, {"state": "the saddle", "is": "a saddle", "energy_eV": -1.51, "lengths_Å": {"Ru61–Br71": 3.8, "O65–H72": 0.98, "Br71–H72": 2.22, "O65–Ru49": 2.18, "O65–Ru50": 3.3, "O65–Ru61": 3.41}, "angles_deg": {"H72–Br71–Ru61": 68, "O65–Ru61–Br71": 50, "Br71–H72–O65": 147, "Ru49–O65–H72": 110, "Ru50–O65–H72": 141, "Ru61–O65–H72": 94}, "imaginary_wavenumber_per_cm": 33, "stiff_vibrations_per_cm": [1522, 3363, 3597], "bonded_neighbours_Å": {"Ru49": "O65 2.18, 9 Ru at 2.58 to 2.76", "Ru50": "9 Ru at 2.53 to 2.75", "Ru61": "9 Ru at 2.53 to 2.76", "O65": "H70 0.97, H72 0.98, Ru49 2.18", "Br71": "Ru64 2.49", "H72": "O65 0.98"}, "bader_charges_e": {"Ru49": 0.18, "Ru50": 0.0, "Ru61": 0.0, "O65": -1.19, "Br71": -0.45, "H72": 0.61}, "work_function_eV": 5.21, "dipole_e_Å": -0.05, "other_bonds_since_the_reactants": "Ru64–Br71 formed, and Ru50–Br69 and Ru64–O65 parted"}, {"state": "intermediate 1", "is": "a minimum", "energy_eV": -1.59, "lengths_Å": {"Ru61–Br71": 3.63, "O65–H72": 0.99, "Br71–H72": 2.15, "O65–Ru49": 2.21, "O65–Ru50": 3.37, "O65–Ru61": 3.56}, "stiff_vibrations_per_cm": [1574, 3235, 3746], "bonded_neighbours_Å": {"Ru49": "O65 2.21, 9 Ru at 2.57 to 2.78", "Ru50": "9 Ru at 2.54 to 2.75", "Ru61": "9 Ru at 2.53 to 2.78", "O65": "H70 0.97, H72 0.99, Ru49 2.21", "Br71": "Ru64 2.50", "H72": "O65 0.99"}, "bader_charges_e": {"Ru49": 0.17, "Ru50": -0.01, "Ru61": -0.01, "O65": -1.17, "Br71": -0.46, "H72": 0.61}, "work_function_eV": 5.01, "dipole_e_Å": 0.06, "other_bonds_since_the_reactants": "Ru58–Br69, Ru59–Br69 and Ru64–Br71 formed, and Ru50–Br69 and Ru64–O65 parted"}, {"state": "the path's end", "is": "a minimum", "energy_eV": -1.77, "lengths_Å": {"Ru61–Br71": 2.62, "O65–H72": 0.98, "Br71–H72": 2.28, "O65–Ru49": 2.25, "O65–Ru50": 3.49, "O65–Ru61": 3.69}, "stiff_vibrations_per_cm": [1580, 3522, 3724], "bonded_neighbours_Å": {"Ru49": "O65 2.25, 9 Ru at 2.56 to 2.78", "Ru50": "9 Ru at 2.54 to 2.77", "Ru61": "9 Ru at 2.57 to 2.78, Br71 2.62", "O65": "H70 0.97, H72 0.98, Ru49 2.25", "Br71": "Ru61 2.62, Ru64 2.63, Ru60 2.79", "H72": "O65 0.98"}, "bader_charges_e": {"Ru49": 0.15, "Ru50": -0.02, "Ru61": 0.04, "O65": -1.16, "Br71": -0.42, "H72": 0.6}, "work_function_eV": 4.67, "dipole_e_Å": 0.26, "other_bonds_since_the_reactants": "Ru58–Br69, Ru59–Br69, Ru60–Br71 and Ru64–Br71 formed, and Ru50–Br69 and Ru64–O65 parted"}, {"state": "the surface after the step", "is": "a minimum", "lengths_Å": {"Ru61–Br71": 2.6}, "bonded_neighbours_Å": {"Ru49": "9 Ru at 2.57 to 2.77, Br71 2.60", "Ru50": "9 Ru at 2.54 to 2.77", "Ru61": "9 Ru at 2.58 to 2.76, Br71 2.60", "Br71": "Ru49 2.60, Ru64 2.60, Ru61 2.60"}, "bader_charges_e": {"Ru49": 0.07, "Ru50": -0.02, "Ru61": 0.05, "Br71": -0.36}, "work_function_eV": 5.02, "dipole_e_Å": 0.06, "other_bonds_since_the_reactants": "Ru49–Br71, Ru58–Br69, Ru59–Br69 and Ru64–Br71 formed, and Ru50–Br69 parted"}, {"state": "the leaving gas", "is": "a molecule of H₂O", "lengths_Å": {"O65–H72": 0.96}, "stiff_vibrations_per_cm": [1641, 3809, 3913], "bonded_neighbours_Å": {"O65": "H70 0.96, H72 0.96", "H72": "O65 0.96"}, "bader_charges_e": {"O65": -1.13, "H72": 0.57}, "homo_lumo_gap_eV": {"r²SCAN+rVV10": 7.22}}]}, "structures": {"about": "Positions in Å of the reacting groups and the atoms that hold them, with the vacuum along +z. The minima and saddles are r²SCAN+rVV10's. The slab is periodic in its plane, so two bonded atoms may be printed a cell apart.", "the path's start": "Ru49 1.35 0.77 12.34; Ru50 -0.03 3.16 12.29; Ru60 -2.71 -1.44 12.35; Ru61 -1.40 0.78 12.29; Ru64 -0.01 -1.54 12.31; O65 1.08 0.92 14.48; H70 1.78 1.46 14.92; Br71 -0.06 -1.93 14.77; H72 0.97 0.05 14.91", "the saddle": "Ru49 1.37 0.79 12.34; Ru50 -0.03 3.15 12.30; Ru60 -2.71 -1.44 12.34; Ru61 -1.40 0.78 12.30; Ru64 -0.01 -1.53 12.31; O65 1.19 1.02 14.50; H70 1.97 1.44 14.91; Br71 -0.10 -1.77 14.79; H72 0.99 0.16 14.92", "the path's end": "Ru49 1.39 0.79 12.33; Ru50 -0.03 3.16 12.30; Ru60 -2.72 -1.45 12.36; Ru61 -1.38 0.78 12.32; Ru64 -0.01 -1.52 12.30; O65 1.54 1.01 14.57; H70 2.35 0.57 14.84; Br71 -1.13 -0.64 14.51; H72 0.80 0.50 14.94"}, "notes_on_the_results": {"doubts": ["The search met a form of the surface 0.33 eV below the one that it began from, and energies count from the lower. A state that doesn't share that form may be too high by about as much.", "At the path's start Br71–H72 parted already. No saddle was located for that, and one may lie higher.", "By the surface after the step, Ru58–Br69 and Ru59–Br69 formed too. The equation doesn't show that, and the energies include it.", "Another proposed path, which might be lower, came to nothing in DFT. A fragment took another site first.", "One of the potential's lowest adsorbed complexes reacted as DFT relaxed it, by this step or another, so there may be a way with no barrier.", "By the path's start O65 and Br69 have already moved by over 1 Å, with Ru50–Br69, Ru61–O65 and Ru64–O65 parted. No saddle was located for that, and one may lie higher.", "At the saddle none of the step's own bonds is clearly forming or breaking: each is either well beyond a bond's length or little changed by the unstable mode, in which Br69 moves most. So it's either a very loose saddle or that of another motion on the way, such as a group's turning. Values that rest on it are this path's, and a better path may lie lower."]}, "run_times": ["search for the lowest product with the learned potential PET-MAD and D3(BJ), 2 runs (70 to 72 atoms): 107 to 232 s each on 16 vCPUs (AMD EPYC).", "r²SCAN+rVV10 relaxation, with the learned potential PET-MAD choosing the steps, 17 runs (68 to 72 atoms): 89 to 595 s each on 16 vCPUs (AMD EPYC, Intel Xeon, Intel Xeon 6975P-C).", "r²SCAN+rVV10 single point, with a search for lower electronic states, 21 runs (68 to 72 atoms): 664 to 1,937 s each on 16 vCPUs (AMD EPYC, AMD EPYC 9755, AMD EPYC 9R45, Intel Xeon, Intel Xeon 6975P-C).", "r²SCAN+rVV10 relaxation of a molecule in the DFT code, with the learned potential PET-MAD choosing the steps, 3 runs (2 to 3 atoms): 13 to 54 s each on 8 vCPUs (AMD EPYC, Intel Xeon).", "r²SCAN+rVV10 single point of a molecule in the DFT code, with a search for lower electronic states, 3 runs (2 to 3 atoms): 16 to 26 s each on 8 vCPUs (AMD EPYC, AMD EPYC 9755).", "relaxations with the learned potential PET-MAD and D3(BJ), 2 runs (69 to 70 atoms): 83 to 234 s each on 8 vCPUs (AMD EPYC).", "search for the step's paths with the learned potential PET-MAD and D3(BJ), 2 runs (72 atoms): 3,311 to 3,603 s each on 16 vCPUs (AMD EPYC).", "starts for a second search with the learned potential PET-MAD and D3(BJ), 2 runs (72 atoms): 167 to 295 s each on 8 vCPUs (AMD EPYC, Intel Xeon).", "searches for saddles and their ends with a learned potential, and not DFT, 2 runs (72 atoms): 120 to 144 s each on one shared H100.", "single points on a second search's paths with the learned potential PET-MAD and D3(BJ), 2 runs (72 atoms): 120 to 131 s each on 4 vCPUs (AMD EPYC, Intel Xeon).", "r²SCAN+rVV10 search for saddles and their ends in the DFT code, with the learned potential PET-MAD choosing the steps, 2 runs (72 atoms): 5,976 to 13,604 s each on 16 vCPUs (Intel Xeon).", "first guesses at the step's saddles with the learned potential PET-MAD and D3(BJ) (72 atoms): 162 s on 16 vCPUs (Intel Xeon).", "relaxations with a learned potential, and not DFT (69 atoms): 8 s on one shared H100.", "checks of the proposed structures with the learned potential PET-MAD and D3(BJ) (72 atoms): 21 s on 8 vCPUs (AMD EPYC).", "rev-vdW-DF2 single point of a molecule in the DFT code, with a search for lower electronic states, 3 runs (2 to 3 atoms): 11 to 37 s each on 8 vCPUs (AMD EPYC, Intel Xeon).", "RPBE single point of a molecule in the DFT code, with a search for lower electronic states, 3 runs (2 to 3 atoms): 6 to 21 s each on 8 vCPUs (AMD EPYC, Intel Xeon).", "rev-vdW-DF2 single point, with a search for lower electronic states, 4 runs (69 to 72 atoms): 275 to 899 s each on 16 vCPUs (AMD EPYC, Intel Xeon, Intel Xeon 6975P-C).", "RPBE single point, with a search for lower electronic states, 4 runs (69 to 72 atoms): 218 to 290 s each on 16 vCPUs (AMD EPYC, AMD EPYC 9R45).", "r²SCAN+rVV10 force constants by finite differences in the DFT code, 9 runs (69 to 72 atoms): 1,713 to 4,070 s each on 16 vCPUs (AMD EPYC 9755, Intel Xeon 6975P-C, Intel Xeon Platinum 8488C).", "r²SCAN+rVV10 force constants by finite differences in the DFT code, 3 runs (2 to 3 atoms): 20 to 119 s each on 8 vCPUs (AMD EPYC, Intel Xeon).", "rev-vdW-DF2 single points on 5 structures in the DFT code, with a search for lower electronic states (72 atoms): 2,655 s on 16 vCPUs (AMD EPYC 9755).", "RPBE single points on 5 structures in the DFT code, with a search for lower electronic states (72 atoms): 3,563 s on 16 vCPUs (AMD EPYC 9755)."]}